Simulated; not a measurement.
{"formula": "PdPtB", "space_group": "P2/m", "property": "Bader charges", "method": {"name": "r²SCAN, with Bader's analysis of the density", "program": "our DFT code", "known_error": "In our tests on over 100 crystals, our DFT code's and VASP's mean charges of an element differed by 0.01 e in the median, and by about 0.3 e at most, in perchlorates, where our DFT code's match a calculation with all the electrons."}, "notes": ["Sites are numbered by element in the order of the structure's list, and are given only where an element's atoms differ by 0.05 e or more.", "A Bader charge is not an oxidation state: in a salt it's usually smaller, and in an alloy it also counts how the atoms share the space.", "Our own script averages the atoms' charges, and gives any maximum of the density on a bond between two like atoms of a non-metal or metalloid to those atoms.", "Electrons between the atoms, as in an electride, count as an atom's unless the density has a maximum there.", "The values leave out spin–orbit coupling."], "values": {"mean_charges_e": {"Pd": 0.0, "Pt": -0.34, "B": 0.33}, "charges_of_unlike_sites_e": {"B1": 0.37, "B2": 0.3}, "mean_basin_volumes_Å3": {"Pd": 15.1, "Pt": 17.6, "B": 6.0}}, "structure": {"cell": {"a": 4.523, "b": 3.205, "c": 5.346, "beta": 91.98}, "sites": [["Pd", "2m", 0.2549, 0, 0.6585], ["Pt", "2n", 0.2479, 0.5, 0.1609], ["B", "1a", 0, 0, 0], ["B", "1h", 0.5, 0.5, 0.5]], "relaxed_in": "r²SCAN", "starting_structure": "a calculated one from the Open Quantum Materials Database"}, "ground_state": {"method": "r²SCAN", "program": "our DFT code", "energy_above_hull_meV_per_atom": 0, "magnetic_order": "none"}, "run_times": {"this_property": ["Our DFT code, r²SCAN single point with Bader charges (6 atoms, 1,120 k-points): 28 s on 4 vCPUs (AMD EPYC)."]}}